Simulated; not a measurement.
{"material": "PdSn₃ on ZnO(000-1)", "family": "contacts to zinc oxide and gallium oxide", "design": {"semiconductor": "ZnO", "face": "(000-1)", "contact": "PdSn3"}, "name": "PdSn₃ on ZnO(000-1)", "semiconductor": "ZnO", "semiconductor_face": "(000-1)", "contact": "PdSn3", "contact_structure": "relaxed from COD 1536193", "contact_space_group": "Cmce", "spin": "none, so any magnetic order is left out", "terminating_element": null, "segregated_element": null, "method": "Periodic cells of alternating semiconductor and contact, each with two interfaces and its own orientation of the contact, which takes the strain. The learned potential PET-MAD chose each cell's endings and arrangement. Our DFT code then relaxed all but the semiconductor's middle in r²SCAN (PAW, 480 eV). A barrier joins r²SCAN's Fermi level to the bulk's HSE06 band edges through the electrostatic potential in that middle, with spin–orbit coupling in the valence edge. It is the named face's, and the interface energy is the mean of that face's and the opposite one's. The interface energy is against the bulk semiconductor and the strained contact, whose strain energy is the learned potential's, at the chemical potentials given, which are in the middle of any range that is left free, and against the pure element for any added atoms. That with no reservoir has each cell at the potentials that favour it least, of those that the two crystals allow. A relaxation has settled once its forces are under 0.12 eV/Å and the next step promises under 0.03 eV, or once they are under 0.35 eV/Å and two steps have gained under 0.03 eV.", "check_against_measurements": {"summary": "This method failed its comparison with measurements on such contacts. Against published electron barriers of 28 contacts on ZnO and β-Ga₂O₃, it was 0.57 eV off (root mean square), and 0.28 eV too low on average. The difference between two contacts was 0.75 eV off, which is worse than the 0.25 eV of predicting none, as it makes barriers vary with the metal far more than measured ones do. Compounds and interface energies are unchecked. That comparison came before the search was made to favour stoichiometric faces, and a rerun of most of its cases was still worse than predicting none. The calculated gaps of ZnO and β-Ga₂O₃ are only 2.50 and 4.19 eV, against a measured 3.35 (as quoted in Allen's thesis, University of Canterbury, 2008) and 4.88 (as quoted by Mock et al., Physical Review B 96, 245205, 2017), so hole barriers are probably too low. So these values are this method's, and aren't known to be a real contact's.", "properties": {}}, "notes": ["with one cell, the barrier is that of the arrangement found, and another search could give a different one", "on this polar face the barrier is rough, as the potential's slope in the semiconductor's middle is followed in a straight line to the face", "every interface is clean and at 0 K; the search lets the outer 3 to 4 Å of each crystal mix, which for a reactive metal can take up most or all of the contact, as that may be only 11 Å thick", "the search is short and can miss the lowest arrangement, and the barriers have no image lowering or band bending", "the k-mesh is shifted to leave out the zone's centre, so states at a band's very edge aren't sampled; a negative barrier means that the Fermi level lies in the band, and its size is rough", "VASP supplied the band edges' small steps from the k-mesh to the true extrema, and the spin–orbit shift", "in choosing the cells, any more or less O than a stoichiometric face has was priced at whichever end of the semiconductor's range of chemical potentials favours it least", "the search could add or remove outer atoms, so the element that meets the contact needn't be the one that usually ends this face"], "caution": "Some of these results are doubtful; see the notes after them.", "electron_barrier_eV": 0.09, "hole_barrier_eV": 2.41, "hse06_band_gap_eV": 2.5, "interface_energy_J_per_m2": 0.95, "interface_energy_with_no_reservoir_J_per_m2": 1.08, "values_are": "means over the cells", "cells_without_a_result": 0, "barrier_standard_error_eV": 0.27, "barrier_standard_error_is": "from the 0.27 eV by which such a contact's cells usually scatter", "chemical_potentials_against_the_elements_eV": {"Zn": -1.64, "O": -1.64, "Pd": -0.6, "Sn": -0.2}, "cells": [{"contact_face": "(201)", "contact_strains_percent": [3.3, -0.1], "area_angstrom2": 72.7, "formula": "O72Pd15Sn39Zn72", "electron_barrier_eV": 0.09, "hole_barrier_eV": 2.41, "interface_energy_J_per_m2": 0.95, "rough_electron_barrier_at_the_opposite_face_eV": -0.11, "k_mesh": [4, 2, 1], "largest_force_eV_per_angstrom": 0.091, "relaxation_settled": true, "thickest_mixed_layer_angstrom": 0.0, "contact_atoms": 54, "contact_atoms_over_3.6_angstrom_from_the_semiconductors": 39, "structure_from_the_learned_potential": {"lattice_angstrom": [[-3.239, 5.61, 0.0], [-8.097, -8.415, 0.0], [4.471, -0.16, 41.103]], "species": ["Sn", "Sn", "Pd", "Sn", "Sn", "Sn", "Pd", "Pd", "Sn", "Pd", "Sn", "Sn", "Zn", "Zn", "Zn", "Zn", "Zn", "O", "O", "O", "O", "Zn", "O", "Zn", "O", "O", "Zn", "O", "Zn", "Zn", "Zn", "Zn", "Zn", "Zn", "Zn", "O", "Zn", "O", "O", "O", "O", "O", "O", "O", "Zn", "Zn", "Zn", "Zn", "Zn", "Zn", "Zn", "Zn", "O", "O", "O", "O", "O", "O", "O", "O", "Zn", "Zn", "Zn", "Zn", "Zn", "Zn", "Zn", "Zn", "O", "O", "O", "O", "O", "O", "O", "O", "Zn", "Zn", "Zn", "Zn", "Zn", "Zn", "Zn", "Zn", "O", "O", "O", "O", "O", "O", "O", "O", "Zn", "Zn", "Zn", "Zn", "Zn", "Zn", "Zn", "Zn", "O", "O", "O", "O", "O", "O", "O", "O", "Zn", "Zn", "Zn", "Zn", "Zn", "Zn", "Zn", "Zn", "O", "O", "O", "O", "O", "O", "O", "O", "Zn", "Zn", "Zn", "Zn", "Zn", "Zn", "Zn", "Zn", "O", "O", "O", "O", "O", "O", "O", "O", "Zn", "Zn", "Zn", "Zn", "Zn", "Zn", "Zn", "Zn", "O", "O", "O", "O", "O", "O", "O", "O", "Sn", "Sn", "Sn", "Sn", "Pd", "Sn", "Pd", "Pd", "Sn", "Sn", "Sn", "Sn", "Sn", "Sn", "Pd", "Sn", "Pd", "Sn", "Sn", "Sn", "Sn", "Pd", "Sn", "Sn", "Pd", "Sn", "Sn", "Sn", "Sn", "Sn", "Pd", "Sn", "Pd", "Sn", "Sn", "Sn", "Sn", "Pd", "Sn", "Sn", "Pd", "Sn"], "cartesian_positions_angstrom": [[-10.522, -4.299, -16.04], [-6.853, -2.686, -15.472], [-4.147, -2.465, -14.632], [-7.746, 0.424, -14.454], [-7.442, -6.123, -13.242], [-4.764, 2.915, -13.619], [-10.06, -5.622, -13.72], [-11.514, -2.993, -13.9], [-2.815, 0.22, -13.385], [-6.198, -3.693, -12.937], [-5.598, -0.997, -12.917], [-8.898, -3.177, -13.283], [-1.62, 2.83, -10.966], [-11.307, -2.765, -10.873], [-6.475, -5.544, -10.736], [-3.251, -0.007, -10.639], [-4.915, -2.836, -10.742], [-1.601, 0.959, -10.199], [-8.146, -4.698, -10.076], [-3.233, 3.777, -10.229], [-9.687, -1.848, -10.152], [-4.867, 2.832, -10.834], [-4.833, 1.002, -10.077], [-6.447, -0.008, -10.558], [-3.275, -1.902, -10.147], [-4.828, -4.686, -10.064], [-8.031, -2.829, -10.712], [-6.49, -1.881, -9.952], [-1.598, 0.958, -8.183], [-3.226, 3.759, -8.214], [-8.124, -4.683, -8.103], [-9.715, -1.866, -8.15], [-3.24, -1.877, -8.125], [-4.864, -4.673, -8.052], [-4.841, 0.971, -8.069], [-8.127, -2.814, -7.484], [-6.486, -1.879, -7.986], [-4.838, 2.846, -7.532], [-6.459, 0.023, -7.489], [-1.653, 2.803, -7.529], [-3.214, 0.005, -7.554], [-0.002, 0.006, -7.557], [-6.489, -5.612, -7.512], [-4.837, -2.804, -7.477], [-8.115, -2.811, -5.498], [-6.468, 0.011, -5.493], [-4.845, 2.823, -5.534], [-6.488, -5.615, -5.519], [-4.848, -2.802, -5.487], [-3.224, 0.007, -5.547], [-9.729, -5.611, -5.537], [-0.004, 0.001, -5.559], [-9.731, -1.87, -4.912], [-4.864, -4.679, -4.91], [-3.228, -1.857, -4.916], [-8.107, -4.682, -4.912], [-6.482, -1.868, -4.914], [-4.841, 0.949, -4.923], [-3.234, 3.754, -4.915], [-1.613, 0.937, -4.921], [-9.716, -1.87, -2.929], [-4.858, -4.675, -2.929], [-3.239, -1.87, -2.929], [-8.097, -4.675, -2.929], [-6.478, -1.87, -2.929], [-4.858, 0.935, -2.929], [-3.239, 3.74, -2.929], [-1.619, 0.935, -2.929], [-8.097, -2.805, -2.296], [-6.478, 0.0, -2.296], [-4.858, 2.805, -2.296], [-6.478, -5.61, -2.296], [-4.858, -2.805, -2.296], [-3.239, 0.0, -2.296], [-9.716, -5.61, -2.296], [0.0, 0.0, -2.296], [-8.097, -2.805, -0.316], [-6.478, 0.0, -0.316], [-4.858, 2.805, -0.316], [-6.478, -5.61, -0.316], [-4.858, -2.805, -0.316], [-3.239, 0.0, -0.316], [-9.716, -5.61, -0.316], [0.0, 0.0, -0.316], [-9.716, -1.87, 0.316], [-4.858, -4.675, 0.316], [-3.239, -1.87, 0.316], [-8.097, -4.675, 0.316], [-6.478, -1.87, 0.316], [-4.858, 0.935, 0.316], [-3.239, 3.74, 0.316], [-1.619, 0.935, 0.316], [-9.716, -1.87, 2.296], [-4.858, -4.675, 2.296], [-3.239, -1.87, 2.296], [-8.097, -4.675, 2.296], [-6.478, -1.87, 2.296], [-4.858, 0.935, 2.296], [-3.239, 3.74, 2.296], [-1.619, 0.935, 2.296], [-8.097, -2.805, 2.929], [-6.478, 0.0, 2.929], [-4.858, 2.805, 2.929], [-6.478, -5.61, 2.929], [-4.858, -2.805, 2.929], [-3.239, 0.0, 2.929], [-9.716, -5.61, 2.929], [0.0, 0.0, 2.929], [-8.117, -2.824, 4.904], [-6.481, 0.001, 4.895], [-4.848, 2.801, 4.9], [-6.493, -5.619, 4.901], [-4.863, -2.809, 4.896], [-3.225, 0.002, 4.895], [-9.707, -5.612, 4.908], [0.0, 0.001, 4.903], [-9.721, -1.872, 5.57], [-4.87, -4.683, 5.522], [-3.238, -1.873, 5.507], [-8.095, -4.682, 5.589], [-6.494, -1.876, 5.504], [-4.852, 0.927, 5.517], [-3.229, 3.743, 5.541], [-1.611, 0.936, 5.563], [-6.527, -1.88, 7.458], [-4.898, -4.698, 7.483], [-4.827, 0.909, 7.482], [-3.22, 3.742, 7.508], [-3.233, -1.871, 7.468], [-9.718, -1.864, 7.543], [-1.613, 0.936, 7.538], [-8.086, -4.696, 7.576], [-4.887, -2.805, 8.049], [-4.851, 2.791, 8.073], [-6.487, -0.003, 8.078], [-3.222, -0.02, 8.148], [-8.104, -2.804, 8.186], [-1.632, 2.799, 8.199], [-11.329, -2.812, 8.208], [-6.461, -5.626, 8.244], [-4.872, -2.73, 9.977], [-6.471, 0.032, 10.014], [-4.93, 2.754, 10.026], [-3.227, -0.097, 10.145], [-11.326, -2.822, 10.163], [-8.109, -2.878, 10.163], [-9.7, -5.564, 10.182], [-6.491, -5.591, 10.257], [-3.26, -1.95, 10.692], [-4.835, 0.894, 10.639], [-8.098, -4.689, 10.761], [-1.625, 0.934, 10.793], [-6.496, -1.826, 10.74], [-4.801, -4.588, 10.762], [-3.334, 3.704, 10.812], [-9.703, -1.905, 10.896], [-4.087, -3.949, 12.685], [-6.205, -1.693, 12.839], [-1.538, 1.034, 12.934], [-3.84, 3.354, 12.876], [-4.75, 0.717, 12.86], [-9.75, -2.141, 13.072], [-9.588, -4.74, 13.954], [-8.03, -0.338, 14.312], [-7.003, -4.456, 14.355], [-3.282, -1.263, 14.19], [-5.3, 0.708, 15.451], [-1.01, 1.874, 15.952], [-7.099, -2.052, 16.241], [-10.372, -3.524, 16.251], [-6.444, -6.452, 16.576], [-4.799, 3.313, 17.006], [-4.304, -1.47, 16.912], [-4.765, -4.272, 16.782], [-2.838, 0.671, 17.93], [-7.963, -4.807, 18.188], [-6.012, 0.123, 18.777], [-6.408, -2.626, 18.886], [-9.129, -1.826, 19.019], [-3.672, 5.128, 19.675], [-4.269, 2.327, 19.632], [-3.666, -2.3, 19.578], [-1.59, 2.636, 20.451], [-5.703, -4.704, 20.612], [-3.595, 0.144, 21.349], [-6.906, -1.639, 21.481], [-6.265, 1.116, 21.458], [-9.489, -3.042, 22.429], [-0.89, 0.506, 22.273], [-4.552, 3.328, 22.28], [-7.627, -5.574, 22.818], [-4.529, -2.842, 23.099], [-2.398, 2.137, 24.008], [-2.945, -0.695, 24.004], [-5.57, 0.178, 24.018], [-7.832, -1.524, 25.077], [-8.895, -4.076, 25.032], [-3.44, 5.41, 25.115]]}, "structure_relaxed_in_r2scan": {"lattice_angstrom": [[-3.239, 5.61, 0.0], [-8.097, -8.415, 0.0], [4.528, -0.141, 41.105]], "species": ["Sn", "Sn", "Pd", "Sn", "Sn", "Sn", "Pd", "Pd", "Sn", "Pd", "Sn", "Sn", "Zn", "Zn", "Zn", "Zn", "Zn", "O", "O", "O", "O", "Zn", "O", "Zn", "O", "O", "Zn", "O", "Zn", "Zn", "Zn", "Zn", "Zn", "Zn", "Zn", "O", "Zn", "O", "O", "O", "O", "O", "O", "O", "Zn", "Zn", "Zn", "Zn", "Zn", "Zn", "Zn", "Zn", "O", "O", "O", "O", "O", "O", "O", "O", "Zn", "Zn", "Zn", "Zn", "Zn", "Zn", "Zn", "Zn", "O", "O", "O", "O", "O", "O", "O", "O", "Zn", "Zn", "Zn", "Zn", "Zn", "Zn", "Zn", "Zn", "O", "O", "O", "O", "O", "O", "O", "O", "Zn", "Zn", "Zn", "Zn", "Zn", "Zn", "Zn", "Zn", "O", "O", "O", "O", "O", "O", "O", "O", "Zn", "Zn", "Zn", "Zn", "Zn", "Zn", "Zn", "Zn", "O", "O", "O", "O", "O", "O", "O", "O", "Zn", "Zn", "Zn", "Zn", "Zn", "Zn", "Zn", "Zn", "O", "O", "O", "O", "O", "O", "O", "O", "Zn", "Zn", "Zn", "Zn", "Zn", "Zn", "Zn", "Zn", "O", "O", "O", "O", "O", "O", "O", "O", "Sn", "Sn", "Sn", "Sn", "Pd", "Sn", "Pd", "Pd", "Sn", "Sn", "Sn", "Sn", "Sn", "Sn", "Pd", "Sn", "Pd", "Sn", "Sn", "Sn", "Sn", "Pd", "Sn", "Sn", "Pd", "Sn", "Sn", "Sn", "Sn", "Sn", "Pd", "Sn", "Pd", "Sn", "Sn", "Sn", "Sn", "Pd", "Sn", "Sn", "Pd", "Sn"], "cartesian_positions_angstrom": [[-10.52, -4.306, -16.002], [-6.839, -2.664, -15.483], [-4.137, -2.491, -14.618], [-7.784, 0.372, -14.444], [-7.442, -6.124, -13.268], [-4.767, 2.895, -13.63], [-10.06, -5.654, -13.694], [-11.496, -3.018, -13.837], [-2.771, 0.166, -13.353], [-6.218, -3.685, -12.922], [-5.553, -0.986, -12.917], [-8.892, -3.182, -13.311], [-1.61, 2.825, -11.012], [-11.313, -2.773, -10.931], [-6.475, -5.552, -10.761], [-3.25, -0.011, -10.665], [-4.922, -2.834, -10.773], [-1.597, 0.958, -10.205], [-8.143, -4.691, -10.094], [-3.227, 3.771, -10.245], [-9.7, -1.85, -10.156], [-4.872, 2.837, -10.827], [-4.828, 1.004, -10.073], [-6.442, -0.005, -10.551], [-3.278, -1.906, -10.136], [-4.834, -4.684, -10.074], [-8.046, -2.819, -10.741], [-6.505, -1.882, -9.964], [-1.594, 0.959, -8.212], [-3.221, 3.76, -8.246], [-8.126, -4.68, -8.132], [-9.717, -1.866, -8.176], [-3.24, -1.878, -8.136], [-4.868, -4.67, -8.076], [-4.836, 0.974, -8.078], [-8.13, -2.814, -7.482], [-6.49, -1.881, -8.007], [-4.833, 2.851, -7.527], [-6.461, 0.025, -7.49], [-1.653, 2.802, -7.53], [-3.212, 0.006, -7.549], [-0.002, 0.003, -7.556], [-6.492, -5.611, -7.513], [-4.84, -2.804, -7.472], [-8.119, -2.811, -5.507], [-6.47, 0.012, -5.503], [-4.843, 2.826, -5.541], [-6.491, -5.615, -5.53], [-4.849, -2.802, -5.494], [-3.223, 0.007, -5.554], [-9.73, -5.612, -5.55], [-0.005, 0.0, -5.57], [-9.733, -1.869, -4.906], [-4.866, -4.68, -4.906], [-3.228, -1.858, -4.91], [-8.108, -4.683, -4.908], [-6.484, -1.868, -4.91], [-4.842, 0.948, -4.919], [-3.233, 3.754, -4.909], [-1.614, 0.937, -4.916], [-9.716, -1.87, -2.929], [-4.858, -4.675, -2.929], [-3.239, -1.87, -2.929], [-8.097, -4.675, -2.929], [-6.478, -1.87, -2.929], [-4.858, 0.935, -2.929], [-3.239, 3.74, -2.929], [-1.619, 0.935, -2.929], [-8.097, -2.805, -2.296], [-6.478, 0.0, -2.296], [-4.858, 2.805, -2.296], [-6.478, -5.61, -2.296], [-4.858, -2.805, -2.296], [-3.239, 0.0, -2.296], [-9.716, -5.61, -2.296], [0.0, 0.0, -2.296], [-8.097, -2.805, -0.316], [-6.478, 0.0, -0.316], [-4.858, 2.805, -0.316], [-6.478, -5.61, -0.316], [-4.858, -2.805, -0.316], [-3.239, 0.0, -0.316], [-9.716, -5.61, -0.316], [0.0, 0.0, -0.316], [-9.716, -1.87, 0.316], [-4.858, -4.675, 0.316], [-3.239, -1.87, 0.316], [-8.097, -4.675, 0.316], [-6.478, -1.87, 0.316], [-4.858, 0.935, 0.316], [-3.239, 3.74, 0.316], [-1.619, 0.935, 0.316], [-9.716, -1.87, 2.296], [-4.858, -4.675, 2.296], [-3.239, -1.87, 2.296], [-8.097, -4.675, 2.296], [-6.478, -1.87, 2.296], [-4.858, 0.935, 2.296], [-3.239, 3.74, 2.296], [-1.619, 0.935, 2.296], [-8.097, -2.805, 2.929], [-6.478, 0.0, 2.929], [-4.858, 2.805, 2.929], [-6.478, -5.61, 2.929], [-4.858, -2.805, 2.929], [-3.239, 0.0, 2.929], [-9.716, -5.61, 2.929], [0.0, 0.0, 2.929], [-8.113, -2.829, 4.909], [-6.478, 0.002, 4.899], [-4.844, 2.801, 4.905], [-6.491, -5.619, 4.906], [-4.86, -2.808, 4.9], [-3.219, 0.002, 4.9], [-9.7, -5.612, 4.915], [0.004, 0.001, 4.906], [-9.717, -1.874, 5.563], [-4.868, -4.682, 5.517], [-3.234, -1.873, 5.503], [-8.09, -4.684, 5.593], [-6.491, -1.876, 5.498], [-4.848, 0.925, 5.512], [-3.224, 3.743, 5.536], [-1.606, 0.935, 5.558], [-6.519, -1.874, 7.457], [-4.888, -4.693, 7.483], [-4.814, 0.909, 7.483], [-3.211, 3.741, 7.509], [-3.225, -1.868, 7.47], [-9.707, -1.867, 7.541], [-1.598, 0.935, 7.541], [-8.074, -4.7, 7.595], [-4.88, -2.8, 8.044], [-4.846, 2.791, 8.063], [-6.477, 0.002, 8.068], [-3.209, -0.02, 8.141], [-8.092, -2.804, 8.175], [-1.627, 2.796, 8.191], [-11.316, -2.815, 8.207], [-6.443, -5.633, 8.236], [-4.868, -2.72, 9.973], [-6.462, 0.044, 10.007], [-4.921, 2.749, 10.018], [-3.204, -0.091, 10.148], [-11.304, -2.836, 10.168], [-8.09, -2.877, 10.158], [-9.7, -5.572, 10.186], [-6.461, -5.608, 10.262], [-3.249, -1.948, 10.683], [-4.819, 0.888, 10.63], [-8.078, -4.7, 10.699], [-1.599, 0.926, 10.794], [-6.49, -1.808, 10.728], [-4.786, -4.581, 10.752], [-3.328, 3.687, 10.805], [-9.677, -1.914, 10.907], [-4.116, -3.907, 12.69], [-6.263, -1.691, 12.84], [-1.449, 1.049, 12.94], [-3.825, 3.297, 12.884], [-4.819, 0.733, 12.858], [-9.706, -2.162, 13.09], [-9.598, -4.768, 13.974], [-8.04, -0.276, 14.312], [-7.01, -4.375, 14.25], [-3.275, -1.212, 14.08], [-5.267, 0.721, 15.464], [-1.026, 1.819, 15.975], [-7.113, -2.066, 16.188], [-10.432, -3.573, 16.256], [-6.441, -6.49, 16.551], [-4.867, 3.328, 17.011], [-4.375, -1.44, 16.961], [-4.811, -4.253, 16.772], [-2.9, 0.694, 17.941], [-7.992, -4.839, 18.171], [-6.065, 0.121, 18.725], [-6.439, -2.632, 18.858], [-9.172, -1.904, 18.982], [-3.743, 5.15, 19.698], [-4.274, 2.37, 19.684], [-3.69, -2.31, 19.596], [-1.581, 2.733, 20.499], [-5.797, -4.74, 20.606], [-3.596, 0.153, 21.304], [-6.922, -1.693, 21.43], [-6.334, 1.06, 21.395], [-9.499, -3.0, 22.456], [-0.899, 0.574, 22.262], [-4.527, 3.375, 22.3], [-7.609, -5.546, 22.872], [-4.485, -2.861, 23.109], [-2.422, 2.151, 24.008], [-2.921, -0.678, 23.964], [-5.564, 0.153, 23.934], [-7.752, -1.518, 25.116], [-8.881, -4.024, 25.005], [-3.374, 5.511, 25.166]]}}], "notes_on_the_results": {"notes": ["at electron barriers under 0.37 eV the Fermi level is inside r²SCAN's own conduction band, whose electrons may hold the barrier up", "the search could add or remove atoms at the chemical potentials given, as if from a reservoir, and the interface energy includes what that gained; had the two crystals been their only source, with pure elements left over, the same cells would give 1.08 J/m², or less if those elements reacted in turn"]}, "run_times": ["structure search with the learned potential PET-MAD (198 atoms): 824 s on 16 vCPUs (AMD EPYC).", "r²SCAN relaxation in our DFT code (198 atoms): 406 s on 16 vCPUs (Intel Xeon).", "r²SCAN single point in our DFT code (198 atoms): 1,492 s on 16 vCPUs (Intel Xeon)."]}